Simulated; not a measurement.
{"material": "amorphous SiO₂/largely crystalline HfO₂ with an oxide layer of 50% Ge and 50% Ho", "family": "dipole layers between amorphous silica and largely crystalline hafnia", "design": {"dopant": "Ho", "codopant": "Ge", "share": 50}, "added_cations_1e14_per_cm2": {"Ge": 3.63, "Ho": 3.63}, "method": "Learned potentials made this structure. NEP89 quenched the two films, and PET-MAD relaxed them, and then, with every mass set to 25 u, melted the middle of the stack at 5000 K, held it at 3200 K for 4.5 ps, cooled it to 1400 K in 9 ps and then to 100 K, and relaxed it. r²SCAN in our DFT code at 500 eV (PAW, Γ point, dipole correction) then relaxed it for up to 12 steps, towards 0.12 eV/Å. Atoms tagged 0 stayed where the potentials put them, and those tagged 2 moved as one body. The undoped stacks' and crystalline oxides' values were calculated beforehand in our DFT code, with the same PAW files. A threshold shift is the vacuum step of a blank, which is the same stack with a layer of HfO₂, less this stack's. The learned potential is poor for open 4f shells, so it melted Y in place of Ho, and only the DFT relaxation tells the two apart. There Ho is trivalent, with its 4f electrons held in the core, so their levels are left out of the gap.", "check_against_measurements": "This method missed its check: for six elements, differences between mean shifts were 0.32 V off, where 0.25 was allowed and predicting no change gives 0.44. That supports a large change's direction, and not its size. The other quantities are unchecked. No measured shift was compared for Ge. No measured shift was compared for Ho.", "limits": "There is no silicon channel, gate metal or fixed charge, and the layer was put at the interface by hand. The potentials have no explicit long-range electrostatics. PET-MAD's energies favour large dipoles more than r²SCAN's do, so it probably exaggerates differences between layers. The slab's free faces can set its gap. The melt's height is fixed by an assumed volume for each oxide, which the added thickness mostly repeats.", "note": "This is one small glass. Its step scatters from glass to glass by 0.6 to 1.2 V, depending on the layer, so only the mean of many is a prediction. A state's shares are as our DFT code divides it among the atoms, and another division would give other shares.", "caution": "Some of these results are doubtful; see the notes after them.", "zero_of_the_shifts": "The blank only adds HfO₂ to HfO₂, which should shift nothing, yet its vacuum step lies 0.26 ± 0.05 V from that of the stack with no layer, for an unknown cause. So the zero of these shifts is unsure by about that much, and those from the blank were mostly more negative than the measured ones. This layer's mean shift is negative from the blank and positive from the stack with no layer, so the calculation doesn't show which way it moves a threshold.", "threshold_shift_of_all_cells_V": {"mean": -0.225, "standard_error": 0.069, "cells": 126, "mean_from_the_stack_with_no_layer": 0.033}, "r2SCAN": {"vacuum_step_hafnia_less_silica_eV": -2.486, "slab_gap_eV": 3.819, "highest_filled_state_shares": {"O": 0.94, "Si": 0.02, "Hf": 0.04, "Ge": 0.0, "Ho": 0.0}, "lowest_empty_state_shares": {"O": 0.42, "Si": 0.0, "Hf": 0.58, "Ge": 0.0, "Ho": 0.0}, "threshold_shift_V": 0.709, "largest_force_left_eV_per_angstrom": 0.11, "dopants": {"Ge": {"effective_coordination_number": 3.97, "oxygen_bond_angstrom": 1.757, "share_of_its_oxygens_on_Si": 0.27, "share_of_its_oxygens_on_Hf": 0.6}, "Ho": {"effective_coordination_number": 5.09, "oxygen_bond_angstrom": 2.257, "share_of_its_oxygens_on_Si": 0.59, "share_of_its_oxygens_on_Hf": 0.35}}, "Si_O_Si_bridges": 40, "oxygens_on_one_Si": 16, "O_O_bonds": 0}, "structure_from_the_learned_potentials": {"cell_angstrom": [10.5, 10.5, 30.0], "elements": "O O Si O Si Si Si O O O O Si O O O O O O O Si O Si O Si O Si Si O O Si O Si O O O O O Si O O Si O Si Si O O Si O O O O Si Si O O O Si O Si O O O O O O O O Si O Si Si O O O O O Hf O O Hf Hf Hf O O Hf O O O O O Hf O O Hf Hf Hf Hf O O O O O Hf O Hf O O O Hf O O O O O O O Hf Hf Hf Hf Hf O Hf Hf O O O O O O Hf O O Hf O O O Hf O O Hf O O O O Ge Ge O O Ho O Ho O O O Ge Ho Ho O O O Ge O O O O", "tags": "1010111001001001011010101001001001000011101110100000010011100111011000101121211111112112222112121211112112212112222211111121211111112111122111111111111111111111111111", "positions_angstrom": [[3.611, 1.376, 10.305], [4.858, 1.587, 7.89], [5.061, 6.978, 9.744], [4.294, 5.002, 6.969], [0.83, 4.072, 11.627], [2.843, 1.704, 11.721], [2.497, 7.128, 15.684], [9.667, 4.363, 6.373], [8.791, 8.791, 8.516], [1.991, 3.027, 11.357], [9.619, 6.216, 8.036], [8.195, 3.984, 6.994], [4.495, 6.248, 11.033], [8.882, 0.385, 5.422], [7.023, 5.058, 6.638], [10.131, 3.761, 10.594], [2.601, 3.229, 6.157], [2.016, 0.465, 12.276], [7.86, 2.457, 10.92], [2.325, 1.642, 6.258], [1.957, 6.005, 14.501], [7.65, 1.052, 6.268], [9.732, 6.323, 19.049], [9.894, 7.629, 8.773], [5.285, 8.727, 12.82], [5.708, 5.776, 7.226], [1.197, 8.036, 6.497], [1.525, 7.966, 12.411], [0.794, 8.129, 8.094], [0.125, 5.529, 6.943], [5.824, 8.354, 10.182], [8.999, 10.402, 8.522], [2.305, 1.253, 7.861], [7.576, 7.716, 11.943], [0.942, 1.291, 5.515], [7.701, 0.554, 7.82], [5.988, 5.991, 8.813], [3.509, 1.893, 8.768], [6.965, 10.351, 11.416], [7.301, 6.867, 15.62], [3.903, 2.139, 14.59], [0.524, 9.231, 5.644], [6.391, 8.822, 11.623], [6.629, 5.727, 14.641], [9.743, 6.472, 12.556], [8.339, 3.732, 8.591], [0.507, 6.964, 11.659], [3.242, 3.494, 8.777], [4.696, 9.592, 7.334], [5.389, 7.23, 6.564], [7.774, 2.646, 6.215], [4.857, 0.524, 6.632], [4.173, 8.086, 7.241], [8.038, 5.222, 10.829], [3.883, 7.493, 8.735], [3.593, 0.827, 5.649], [8.546, 3.788, 10.214], [0.367, 3.939, 13.193], [8.187, 6.224, 12.115], [1.544, 5.079, 7.603], [6.196, 0.616, 5.734], [9.121, 0.677, 12.572], [2.938, 0.859, 15.26], [10.266, 7.498, 10.331], [0.556, 6.672, 5.876], [9.183, 0.42, 10.02], [1.412, 5.603, 11.423], [10.387, 0.167, 6.002], [2.803, 8.039, 6.381], [2.924, 4.26, 7.372], [8.221, 0.878, 11.24], [10.269, 0.291, 7.612], [4.963, 2.724, 21.142], [8.361, 0.95, 21.67], [6.07, 4.464, 22.754], [4.781, 4.344, 18.394], [1.795, 6.21, 23.731], [5.027, 6.164, 21.032], [1.276, 8.049, 16.195], [1.327, 6.141, 19.788], [5.822, 6.023, 18.926], [8.82, 6.208, 16.934], [0.242, 4.67, 20.567], [8.624, 7.984, 21.739], [9.48, 0.961, 23.509], [6.406, 0.658, 19.543], [3.836, 0.676, 19.761], [6.068, 0.963, 22.762], [8.266, 2.711, 23.856], [3.124, 7.962, 23.693], [6.958, 6.216, 22.136], [8.916, 8.119, 17.522], [1.046, 3.586, 15.873], [1.795, 9.707, 23.735], [4.05, 7.932, 21.884], [6.958, 2.712, 22.137], [1.221, 2.878, 20.272], [8.264, 6.206, 23.852], [7.447, 6.199, 20.212], [9.446, 4.177, 17.627], [1.664, 5.533, 18.02], [0.719, 8.217, 19.866], [9.482, 4.462, 23.496], [3.981, 2.135, 17.52], [5.349, 2.316, 19.062], [3.12, 0.959, 23.682], [0.043, 2.703, 22.793], [7.047, 8.88, 20.124], [6.958, 9.713, 22.14], [8.438, 4.437, 21.79], [2.568, 6.334, 21.818], [8.263, 9.707, 23.862], [0.042, 6.209, 22.796], [0.042, 9.707, 22.804], [6.067, 7.963, 22.763], [0.755, 4.456, 24.569], [3.911, 4.487, 21.788], [4.095, 0.941, 21.896], [5.282, 9.412, 19.174], [8.797, 4.546, 19.687], [3.073, 4.273, 17.182], [3.573, 3.534, 15.317], [9.48, 7.962, 23.505], [8.955, 8.166, 19.664], [3.122, 4.463, 23.681], [3.582, 8.329, 19.839], [5.71, 7.741, 18.092], [2.646, 9.675, 21.88], [1.557, 2.875, 18.243], [7.167, 3.109, 20.036], [6.906, 2.498, 15.77], [5.046, 9.687, 21.403], [0.755, 0.962, 24.578], [8.398, 1.29, 19.167], [7.503, 5.414, 13.322], [3.514, 6.206, 16.542], [9.697, 2.646, 19.76], [1.794, 2.708, 23.729], [0.754, 7.956, 24.576], [9.378, 10.063, 19.127], [1.982, 9.83, 19.858], [2.751, 4.419, 20.149], [1.982, 10.35, 17.807], [2.601, 2.656, 21.901], [3.342, 8.23, 14.739], [0.611, 4.83, 14.655], [0.084, 2.933, 17.241], [3.802, 2.157, 12.981], [5.388, 1.598, 14.957], [1.692, 9.67, 13.855], [1.107, 0.911, 20.502], [5.738, 8.576, 15.11], [5.245, 6.424, 14.244], [9.755, 1.394, 17.348], [6.538, 4.355, 15.464], [3.388, 0.559, 16.997], [3.646, 6.865, 12.816], [10.418, 9.639, 17.008], [7.382, 5.283, 18.003], [10.292, 10.21, 14.866], [8.539, 2.008, 14.867], [8.767, 0.375, 14.256], [4.743, 9.963, 17.164], [9.803, 5.701, 15.316], [7.443, 9.897, 14.802], [6.997, 2.113, 17.695]]}, "structure_after_r2SCAN": {"cell_angstrom": [10.5, 10.5, 30.0], "elements": "O O Si O Si Si Si O O O O Si O O O O O O O Si O Si O Si O Si Si O O Si O Si O O O O O Si O O Si O Si Si O O Si O O O O Si Si O O O Si O Si O O O O O O O O Si O Si Si O O O O O Hf O O Hf Hf Hf O O Hf O O O O O Hf O O Hf Hf Hf Hf O O O O O Hf O Hf O O O Hf O O O O O O O Hf Hf Hf Hf Hf O Hf Hf O O O O O O Hf O O Hf O O O Hf O O Hf O O O O Ge Ge O O Ho O Ho O O O Ge Ho Ho O O O Ge O O O O", "tags": "1010111001001001011010101001001001000011101110100000010011100111011000101121211111112112222112121211112112212112222211111121211111112111122111111111111111111111111111", "positions_angstrom": [[3.597, 1.33, 10.284], [4.858, 1.587, 7.89], [5.049, 6.959, 9.738], [4.294, 5.002, 6.969], [0.778, 4.02, 11.565], [2.768, 1.644, 11.656], [2.376, 7.071, 15.625], [9.667, 4.363, 6.373], [8.791, 8.791, 8.516], [1.884, 2.933, 11.247], [9.619, 6.216, 8.036], [8.195, 3.984, 6.994], [4.469, 6.231, 11.023], [8.882, 0.385, 5.422], [7.023, 5.058, 6.638], [10.064, 3.761, 10.556], [2.601, 3.229, 6.157], [1.976, 0.388, 12.232], [7.794, 2.456, 10.911], [2.325, 1.642, 6.258], [1.854, 5.95, 14.436], [7.65, 1.052, 6.268], [9.562, 6.228, 18.924], [9.894, 7.629, 8.773], [5.231, 8.694, 12.803], [5.708, 5.776, 7.226], [1.197, 8.036, 6.497], [1.464, 7.919, 12.4], [0.794, 8.129, 8.094], [0.125, 5.529, 6.943], [5.815, 8.329, 10.178], [8.999, 10.402, 8.522], [2.305, 1.253, 7.861], [7.55, 7.724, 11.958], [0.942, 1.291, 5.515], [7.701, 0.554, 7.82], [5.988, 5.991, 8.813], [3.509, 1.893, 8.768], [6.903, 10.347, 11.405], [7.16, 6.815, 15.529], [3.769, 2.088, 14.508], [0.524, 9.231, 5.644], [6.352, 8.812, 11.616], [6.481, 5.683, 14.55], [9.688, 6.408, 12.533], [8.339, 3.732, 8.591], [0.455, 6.91, 11.647], [3.242, 3.494, 8.777], [4.696, 9.592, 7.334], [5.389, 7.23, 6.564], [7.774, 2.646, 6.215], [4.857, 0.524, 6.632], [4.173, 8.086, 7.241], [7.97, 5.224, 10.795], [3.883, 7.493, 8.735], [3.593, 0.827, 5.649], [8.483, 3.785, 10.203], [0.324, 3.857, 13.123], [8.122, 6.212, 12.086], [1.544, 5.079, 7.603], [6.196, 0.616, 5.734], [9.054, 0.646, 12.543], [2.792, 0.801, 15.143], [10.235, 7.481, 10.332], [0.556, 6.672, 5.876], [9.154, 0.425, 10.021], [1.371, 5.556, 11.401], [10.387, 0.167, 6.002], [2.803, 8.039, 6.381], [2.924, 4.26, 7.372], [8.159, 0.875, 11.212], [10.269, 0.291, 7.612], [4.785, 2.624, 21.008], [8.183, 0.852, 21.532], [5.888, 4.367, 22.607], [4.622, 4.247, 18.296], [1.614, 6.114, 23.584], [4.848, 6.071, 20.879], [1.136, 7.969, 16.136], [1.139, 6.048, 19.653], [5.662, 5.94, 18.772], [8.681, 6.125, 16.814], [0.056, 4.576, 20.441], [8.447, 7.871, 21.597], [9.299, 0.865, 23.362], [6.237, 0.564, 19.403], [3.659, 0.565, 19.637], [5.887, 0.867, 22.614], [8.085, 2.615, 23.708], [2.943, 7.865, 23.545], [6.776, 6.12, 21.989], [8.773, 8.037, 17.403], [0.91, 3.496, 15.766], [1.614, 9.611, 23.587], [3.871, 7.837, 21.739], [6.777, 2.616, 21.989], [1.028, 2.777, 20.148], [8.083, 6.109, 23.704], [7.268, 6.107, 20.072], [9.269, 4.062, 17.503], [1.464, 5.441, 17.893], [0.536, 8.131, 19.74], [9.3, 4.366, 23.349], [3.782, 2.044, 17.428], [5.183, 2.225, 18.926], [2.939, 0.863, 23.535], [-0.138, 2.607, 22.645], [6.877, 8.785, 19.997], [6.777, 9.617, 21.992], [8.252, 4.349, 21.652], [2.385, 6.234, 21.675], [8.082, 9.611, 23.715], [-0.139, 6.113, 22.648], [-0.139, 9.611, 22.657], [5.886, 7.867, 22.616], [0.574, 4.36, 24.422], [3.733, 4.388, 21.64], [3.915, 0.842, 21.754], [5.118, 9.32, 19.035], [8.626, 4.448, 19.547], [2.906, 4.187, 17.099], [3.434, 3.475, 15.242], [9.299, 7.865, 23.357], [8.791, 8.078, 19.523], [2.941, 4.367, 23.534], [3.412, 8.242, 19.699], [5.562, 7.66, 17.946], [2.466, 9.573, 21.74], [1.365, 2.785, 18.134], [6.992, 3.015, 19.909], [6.769, 2.444, 15.651], [4.869, 9.589, 21.265], [0.573, 0.865, 24.431], [8.234, 1.193, 19.018], [7.383, 5.395, 13.254], [3.372, 6.137, 16.502], [9.513, 2.543, 19.649], [1.612, 2.612, 23.582], [0.572, 7.86, 24.429], [9.204, 9.971, 18.998], [1.813, 9.739, 19.72], [2.565, 4.316, 20.001], [1.814, 10.265, 17.672], [2.427, 2.565, 21.767], [3.22, 8.193, 14.701], [0.514, 4.774, 14.569], [-0.08, 2.833, 17.096], [3.693, 2.164, 12.907], [5.247, 1.525, 14.874], [1.574, 9.621, 13.8], [0.929, 0.806, 20.374], [5.623, 8.526, 15.052], [5.096, 6.386, 14.186], [9.604, 1.287, 17.232], [6.378, 4.298, 15.351], [3.221, 0.474, 16.87], [3.564, 6.871, 12.75], [10.268, 9.542, 16.903], [7.226, 5.212, 17.864], [10.178, 10.12, 14.797], [8.428, 1.958, 14.802], [8.659, 0.317, 14.206], [4.585, 9.891, 17.035], [9.677, 5.611, 15.214], [7.333, 9.853, 14.77], [6.824, 2.037, 17.566]]}, "notes_on_the_results": {"known_limit": "Where our DFT code holds a lanthanide's 4f shell in the core, it uses pslibrary's PAW files with an added f projector. That projector was set by agreement with VASP, so a repeat in VASP isn't wholly independent. "}, "run_times": ["melt and quench of 2 cells with the learned potential PET-MAD, 64 runs (166 atoms): 2,345 to 5,804 s each on 4 vCPUs (AMD EPYC, Intel Xeon).", "r²SCAN relaxation in our DFT code, 127 runs (166 atoms): 104 to 1,293 s each on 16 vCPUs (AMD EPYC, Intel Xeon).", "HSE06 single point in our DFT code, 4 runs (166 atoms): 643 to 992 s each on 16 vCPUs (AMD EPYC)."]}